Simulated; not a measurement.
{"formula": "InVO4", "space_group": "Cmcm", "property": "each d shell's own U and V, and the gap and moments with them", "method": {"name": "linear response for U and V in r²SCAN, starting from the crystal as relaxed in r²SCAN", "program": "dft", "settings": {"element": "V"}, "run_in": "r²SCAN+U+V", "as_run": ["The DFT code calculated U and V by linear response in r²SCAN, without spin and with no atom moved, and repeated that until they were self-consistent."], "by_quantity": ["band gap: r²SCAN with its own U and V"], "in_general": "U, the repulsion within a d shell, and V, that with the ligands' p shells, come from their occupations' response to shifted levels, self-consistently in r²SCAN, on the ground state's structure and magnetic order. A U belongs to its functional and orbitals, here the 2+ ions'. Gaps missed measured ones by 0.4 eV on average in chlorides, bromides and chalcogenides, and 1 in oxides. MnF₂'s is over 3 eV too narrow. The DFT code calculates the states, their responses and each U and V. Our own scripts take means, gaps and orbitals' shares from its outputs, and the middle of any V that it gives only as a range.", "caveats": ["U and V are calculated, but the orbitals on which they act were chosen here partly for giving gaps nearer to some measured ones, perhaps including this crystal's."]}, "notes": ["The DFT code calculated U and V by linear response in r²SCAN, without spin and with no atom moved, and repeated that until they were self-consistent."], "values": {"mean_U_by_linear_response_in_r²SCAN_in_eV": 6.61, "mean_V_to_the_ligands_by_linear_response_in_r²SCAN_in_eV": 1.59, "band_gap_by_r²SCAN+U+V_in_eV": 4.19, "band_gap_by_r²SCAN+U_with_its_own_U_and_no_V_in_eV": 3.85, "largest_moment_of_an_atom_by_r²SCAN+U+V_in_μB": 0}, "structure": {"cell": {"a": 5.745, "b": 8.523, "c": 6.645}, "sites": [["In", "4a", 0, 0, 0], ["V", "4c", 0, 0.3599, 0.25], ["O", "8f", 0, 0.248, 0.0458], ["O", "8g", 0.2431, 0.9752, 0.25]], "relaxed_in": "r²SCAN", "starting_structure": "a measured one from the Crystallography Open Database"}, "notes_on_the_results": {"notes": ["U: V 6.61 eV. V: V–O 1.47 eV at 1.66 Å and 1.72 eV at 1.77 Å.", "Raising the d levels of one V atom drives electrons out of its shell at 0.429 per eV with the potential held, and at 0.120 once the other electrons have responded. U is roughly the difference of those two rates' reciprocals.", "Occupations of the natural d orbitals, out of 1: V, 3.01 electrons, 0.37, 0.33, 0.31, 0.25 × 2 of each spin.", "Band gap: U and V give 4.19 eV, the same U alone gives 3.85 eV, and plain r²SCAN gives 3.60 eV.", "Within 0.3 eV of the k-mesh's band edges, the valence band is 97% O p, and the conduction band 35% V d, 6% O p and 59% other orbitals. Here d is counted on the 2+ ions' orbitals, and the other orbitals are all the rest, such as s bands and the other cations' empty shells."]}, "run_times": {"this_calculation": ["r²SCAN+U+V self-consistent Hubbard parameters by DFPT with ground states and bands (12 atoms, 16 k-points, 16-point q-mesh): 7.5 min on 16 vCPUs (Intel Xeon)."]}}